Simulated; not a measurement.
{"formula": "C16H15N3O5", "space_group": "P-1", "property": "electric field gradients and quadrupole couplings", "method": {"name": "r²SCAN+rVV10", "program": "dft", "known_error": "In our tests on 74 crystals, 83 quadrupole couplings of various elements lay typically 10% from the measured ones, and within 25% four times in five, though small ones can be far off."}, "notes": ["The gradients are for atoms at rest. Vzz is the tensor's principal value of largest size. A coupling is the size of eQVzz/h, for the isotope's tabulated quadrupole moment Q (Stone, IAEA, INDC(NDS)-0833, 2021). A site's number counts its element's sites in the structure's order.", "Our tests had no ²H, and no ¹⁴N in a molecule. Where water or a CH₃, NH₃ or NH₄ group turns, a measured coupling is an average, and can be far smaller."], "caution": "Some of these results are doubtful; see the notes after them.", "structure": {"cell": {"a": 8.145, "b": 8.351, "c": 11.735, "alpha": 81.17, "beta": 71.32, "gamma": 76.14}, "sites": [["C", "2i", 0.0767, 0.4978, 0.3288], ["C", "2i", 0.0897, 0.1788, 0.6198], ["C", "2i", 0.1542, 0.3207, 0.3228], ["C", "2i", 0.1219, 0.4585, 0.6505], ["C", "2i", 0.1705, 0.6144, 0.3205], ["C", "2i", 0.1639, 0.4601, 0.7684], ["C", "2i", 0.1776, 0.3164, 0.8461], ["C", "2i", 0.1836, 0.6057, 0.8019], ["C", "2i", 0.1949, 0.2934, 0.598], ["C", "2i", 0.2135, 0.316, 0.9543], ["C", "2i", 0.2167, 0.6028, 0.9113], ["C", "2i", 0.2352, 0.4598, 0.988], ["C", "2i", 0.363, 0.5975, 0.3001], ["C", "2i", 0.4086, 0.105, 0.2751], ["C", "2i", 0.3755, 0.2462, 0.5419], ["C", "2i", 0.4078, 0.0311, 0.1661], ["H", "2i", 0.0452, 0.9532, 0.6116], ["H", "2i", 0.1618, 0.2018, 0.8222], ["H", "2i", 0.1724, 0.72, 0.7448], ["H", "2i", 0.1792, 0.5549, 0.5867], ["H", "2i", 0.2234, 0.2023, 1.0123], ["H", "2i", 0.2676, 0.9629, 0.5673], ["H", "2i", 0.2628, 0.4633, 0.0717], ["H", "2i", 0.2735, 0.0295, 0.1677], ["H", "2i", 0.3373, 0.0439, 0.3588], ["H", "2i", 0.3835, 0.6974, 0.3404], ["H", "2i", 0.421, 0.4787, 0.338], ["H", "2i", 0.431, 0.6074, 0.2031], ["H", "2i", 0.4731, 0.0979, 0.0828], ["H", "2i", 0.4807, 0.9031, 0.1659], ["H", "2i", 0.5423, 0.1011, 0.2769], ["O", "2i", 0.0621, 0.2167, 0.3603], ["O", "2i", 0.0886, 0.7775, 0.3325], ["O", "2i", 0.1848, 0.8875, 0.8909], ["O", "2i", 0.2719, 0.7517, 0.0408], ["O", "2i", 0.3289, 0.2813, 0.2723], ["N", "2i", 0.1389, 0.0207, 0.599], ["N", "2i", 0.226, 0.7582, 0.95], ["N", "2i", 0.4734, 0.7913, 0.5065]], "relaxed_in": "r²SCAN+rVV10", "starting_structure": "a measured one from the Crystallography Open Database"}, "values": {"sites": {"C1": {"Vzz_1e21_V_per_m2": -0.65, "asymmetry": 0.48}, "C2": {"Vzz_1e21_V_per_m2": -3.21, "asymmetry": 0.14}, "C3": {"Vzz_1e21_V_per_m2": -3.16, "asymmetry": 0.95}, "C4": {"Vzz_1e21_V_per_m2": -1.29, "asymmetry": 0.23}, "C5": {"Vzz_1e21_V_per_m2": -4.24, "asymmetry": 0.18}, "C6": {"Vzz_1e21_V_per_m2": 2.87, "asymmetry": 0.3}, "C7": {"Vzz_1e21_V_per_m2": 3.44, "asymmetry": 0.04}, "C8": {"Vzz_1e21_V_per_m2": 3.09, "asymmetry": 0.26}, "C9": {"Vzz_1e21_V_per_m2": -2.58, "asymmetry": 0.57}, "C10": {"Vzz_1e21_V_per_m2": 3.14, "asymmetry": 0.06}, "C11": {"Vzz_1e21_V_per_m2": -3.11, "asymmetry": 0.68}, "C12": {"Vzz_1e21_V_per_m2": 3.2, "asymmetry": 0.25}, "C13": {"Vzz_1e21_V_per_m2": 1.44, "asymmetry": 0.52}, "C14": {"Vzz_1e21_V_per_m2": 5.29, "asymmetry": 0.15}, "C15": {"Vzz_1e21_V_per_m2": -3.83, "asymmetry": 0.12}, "C16": {"Vzz_1e21_V_per_m2": 0.68, "asymmetry": 0.21}, "H1": {"Vzz_1e21_V_per_m2": 3.22, "asymmetry": 0.18, "isotope": "2H", "quadrupole_coupling_size_MHz": 0.223, "highest_NQR_line_MHz": 0.177}, "H2": {"Vzz_1e21_V_per_m2": 2.82, "asymmetry": 0.05, "isotope": "2H", "quadrupole_coupling_size_MHz": 0.195, "highest_NQR_line_MHz": 0.149}, "H3": {"Vzz_1e21_V_per_m2": 2.85, "asymmetry": 0.05, "isotope": "2H", "quadrupole_coupling_size_MHz": 0.197, "highest_NQR_line_MHz": 0.15}, "H4": {"Vzz_1e21_V_per_m2": 2.63, "asymmetry": 0.02, "isotope": "2H", "quadrupole_coupling_size_MHz": 0.182, "highest_NQR_line_MHz": 0.137}, "H5": {"Vzz_1e21_V_per_m2": 2.87, "asymmetry": 0.05, "isotope": "2H", "quadrupole_coupling_size_MHz": 0.198, "highest_NQR_line_MHz": 0.151}, "H6": {"Vzz_1e21_V_per_m2": 3.23, "asymmetry": 0.16, "isotope": "2H", "quadrupole_coupling_size_MHz": 0.223, "highest_NQR_line_MHz": 0.176}, "H7": {"Vzz_1e21_V_per_m2": 2.86, "asymmetry": 0.04, "isotope": "2H", "quadrupole_coupling_size_MHz": 0.198, "highest_NQR_line_MHz": 0.15}, "H8": {"Vzz_1e21_V_per_m2": 2.8, "asymmetry": 0.02, "isotope": "2H", "quadrupole_coupling_size_MHz": 0.193, "highest_NQR_line_MHz": 0.146}, "H9": {"Vzz_1e21_V_per_m2": 2.72, "asymmetry": 0.09, "isotope": "2H", "quadrupole_coupling_size_MHz": 0.188, "highest_NQR_line_MHz": 0.145}, "H10": {"Vzz_1e21_V_per_m2": 2.75, "asymmetry": 0.05, "isotope": "2H", "quadrupole_coupling_size_MHz": 0.19, "highest_NQR_line_MHz": 0.145}, "H11": {"Vzz_1e21_V_per_m2": 2.81, "asymmetry": 0.05, "isotope": "2H", "quadrupole_coupling_size_MHz": 0.194, "highest_NQR_line_MHz": 0.148}, "H12": {"Vzz_1e21_V_per_m2": 2.75, "asymmetry": 0.03, "isotope": "2H", "quadrupole_coupling_size_MHz": 0.19, "highest_NQR_line_MHz": 0.144}, "H13": {"Vzz_1e21_V_per_m2": 2.77, "asymmetry": 0.03, "isotope": "2H", "quadrupole_coupling_size_MHz": 0.192, "highest_NQR_line_MHz": 0.145}, "H14": {"Vzz_1e21_V_per_m2": 2.82, "asymmetry": 0.03, "isotope": "2H", "quadrupole_coupling_size_MHz": 0.195, "highest_NQR_line_MHz": 0.148}, "H15": {"Vzz_1e21_V_per_m2": 2.72, "asymmetry": 0.09, "isotope": "2H", "quadrupole_coupling_size_MHz": 0.188, "highest_NQR_line_MHz": 0.145}, "O1": {"Vzz_1e21_V_per_m2": -14.4, "asymmetry": 0.22, "isotope": "17O", "quadrupole_coupling_size_MHz": 8.94, "highest_NQR_line_MHz": 2.66}, "O2": {"Vzz_1e21_V_per_m2": 16.2, "asymmetry": 0.44, "isotope": "17O", "quadrupole_coupling_size_MHz": 10.0, "highest_NQR_line_MHz": 2.9}, "O3": {"Vzz_1e21_V_per_m2": -22.4, "asymmetry": 0.64, "isotope": "17O", "quadrupole_coupling_size_MHz": 13.9, "highest_NQR_line_MHz": 3.9}, "O4": {"Vzz_1e21_V_per_m2": -22.4, "asymmetry": 0.65, "isotope": "17O", "quadrupole_coupling_size_MHz": 13.9, "highest_NQR_line_MHz": 3.88}, "O5": {"Vzz_1e21_V_per_m2": 15.4, "asymmetry": 0.36, "isotope": "17O", "quadrupole_coupling_size_MHz": 9.54, "highest_NQR_line_MHz": 2.79}, "N1": {"Vzz_1e21_V_per_m2": -6.95, "asymmetry": 0.45, "Vzz_axis": "at 88° to the line to its nearest atom, an H", "isotope": "14N", "quadrupole_coupling_size_MHz": 3.44, "highest_NQR_line_MHz": 2.96}, "N2": {"Vzz_1e21_V_per_m2": -2.5, "asymmetry": 0.03, "Vzz_axis": "at 62° to its shortest bond (to O)", "isotope": "14N", "quadrupole_coupling_size_MHz": 1.24, "highest_NQR_line_MHz": 0.936}, "N3": {"Vzz_1e21_V_per_m2": -6.38, "asymmetry": 0.76, "Vzz_axis": "towards a neighbouring C", "isotope": "14N", "quadrupole_coupling_size_MHz": 3.15, "highest_NQR_line_MHz": 2.96}}}, "ground_state": {"method": "r²SCAN+rVV10", "program": "dft", "energy_above_hull_meV_per_atom": 320, "magnetic_order": "none"}, "notes_on_the_results": {"notes": ["By Löwdin's projections, N1's p orbital along the axis of Vzz holds 1.64 electrons, and the two across it 1.29 each on average; N2's p orbital along the axis of Vzz holds 1.13 electrons, and the two across it 1.06 each on average; N3's p orbital along the axis of Vzz holds 1.47 electrons, and the two across it 1.17 each on average. These counts move charge from anions to cations, so they compare only between sites with like neighbours, and to about 0.03 electron. In our tests such counts followed large changes of a gradient, but not always those of about 10%.", "Where the asymmetry is near 1, Vzz's sign and axis say little.", "The remaining notes are on the crystal's structure and ground state.", "Its volume ends 8% smaller than in the measured structure from which it began. The calculation leaves out thermal and zero-point expansion.", "In our tests on crystals of molecules, so narrow a gap in r²SCAN+rVV10 was typically 25 to 40% narrower than HSE06's, which may itself be too narrow."]}, "run_times": {"this_property": ["r²SCAN+rVV10 single point with electric field gradients (78 atoms, 60 k-points): 29 s on 16 vCPUs (AMD EPYC).", "r²SCAN+rVV10 single point (78 atoms, 60 k-points): 97 s on 16 vCPUs (Intel Xeon).", "Together these used 34 vCPU-minutes."]}}